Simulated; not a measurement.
{"formula": "BiI3", "space_group": "P-31m", "property": "point defect", "of": {"defect": "interstitial I"}, "method": {"name": "r²SCAN+rVV10 supercell at one k-point, searched from several starting structures in PBEsol, corrected for its size, and set against HSE06's band edges", "program": "VASP 6.6.1, with our DFT code for the band edges and the permittivity, and pydefect 0.10.1 for the correction"}, "notes": ["Charges from +1 to −1 were calculated, in a supercell of 48 atoms whose images lie 13.0 Å apart. There, at one mean-value k-point, away from Γ, VASP relaxed eleven defect structures with PBEsol, and then, with r²SCAN+rVV10, the best at each charge that the defect held. A relaxation stops, often at its first step in the second functional, once it is predicted to gain under 4 meV more in the first or 8 meV in the second, and that gain is counted. One that runs out of steps may have up to 50 meV left. The size correction (after Kumagai and Oba) uses a static permittivity of 6.0 to 17.3 by axis.", "Each charge's spin was chosen at a k-point that splits degenerate levels, and in PBEsol unless another came close there, so a higher one may be the true one. Only the nearest neighbours are listed, so longer bonds may be left out. In such a compound of Bi, HSE06's gap may be too wide as well as too narrow, and the levels' depths err with it. The edges' error also passes into the formation energies of charged states, and of those with a shallow or localised carrier.", "The remaining notes are on the crystal's structure and ground state.", "Without spin–orbit coupling, the gap in r²SCAN+rVV10 of a compound of Pb, Bi or Po can be far wider than the real one, as it is in PbTe and Bi₂Te₃.", "With spin–orbit coupling a gap in r²SCAN+rVV10 is usually too narrow, so it needn't be nearer the real one than the gap without."], "caution": "Some of these results are doubtful; see the notes after them.", "values": {"host_band_gap_eV": 2.88, "stable_charges": [1, -1], "transition_levels": [{"charges": "+1/-1", "above_valence_band_eV": 1.55, "below_conduction_band_eV": 1.33}], "formation_energy_with_fermi_level_at_valence_band_top_eV": {"+1": 0.55, "0": 2.21, "-1": 3.65}, "formation_energy_with_fermi_level_in_mid_gap_eV": 1.99, "growth_for_these_energies": {"chemical_potentials_from_elements_at_0_K_eV": {"I": -0.68}, "in_equilibrium_with": ["elemental Bi"]}, "capture_of_a_carrier": {"charge_before": -1, "captures": "hole", "zero_phonon_line_eV": 1.44, "relaxation_energy_eV": 0.6, "mean_phonon_energy_meV": 7, "huang_rhys_factor": 86.5, "classical_barrier_to_nonradiative_capture_eV": 0.3, "emission_peak_if_radiative_eV": 0.84, "emission_width_at_300_K_eV": 0.41}}, "structure": {"cell": {"a": 7.532, "c": 7.001}, "sites": [["Bi", "2c", "1/3", "2/3", 0], ["I", "6k", 0.3336, 0, 0.2572]], "relaxed_in": "r²SCAN+rVV10", "starting_structure": "a calculated one from the Materials Project"}, "ground_state": {"method": "r²SCAN+rVV10", "program": "our DFT code", "energy_above_hull_meV_per_atom": 0, "magnetic_order": "none"}, "notes_on_the_results": {"notes": ["Aligned by the mean electrostatic potential, HSE06's valence-band top lies 0.23 eV below r²SCAN+rVV10's, and its conduction-band bottom 0.10 eV above r²SCAN+rVV10's, whose gap is 2.55 eV with the supercell's settings. These values leave out spin–orbit coupling, which narrows the ground state's gap by 1.29 eV. Unless it is said below, a deep level stays put while those edges move, so its depth changes by that edge's shift.", "The level (+1/−1) takes more than one electron at once (negative U), and there the charge 0 lies 0.11 eV higher.", "At a charge of −1, it has 2 Bi at 3.11 Å and 5 I at 3.52 to 3.72 Å, and one I atom has moved 1.4 Å away from it. At a charge of +1, it has 2 I at 2.89 to 2.98 Å, and one I atom has moved 1.2 Å away from it.", "By these energies the crystal can't form from I₂ at 1000 K and 1 bar (−1.06 eV for I), so the growth that needs the least of that gas is taken, whether or not it is the best. From its element at 0 K, whatever else that would form, it costs 0.68 eV less.", "At a charge of −1 the defect can capture a hole from the valence-band top, which frees 1.44 eV. The atoms then move, by 8.6 amu^½ Å in mass-weighted distance, and give 0.60 eV to phonons, so the emission peaks at 0.84 eV. Of that relaxation, 0.14 eV is the correction for the cell's size, mostly for the ions' polarisation beyond it. The motion and its forces are only those within the cell. By the forces that set off that motion, the phonons' mean energy is 7 meV, and so the Huang–Rhys factor is 87. That makes the band 0.15 eV wide at half its height in the cold, and 0.41 eV at 300 K. The two states' parabolas cross 0.30 eV up, which is the classical barrier to capture without light. Any error in HSE06's gap passes into these energies. This capture is at the level (0/−1), 1.44 eV above the valence-band top and 1.44 eV below the conduction-band bottom. That isn't among the levels above, since the state at a charge of 0 misses being stable by 0.11 eV where it comes nearest. In that state, with one unpaired electron and 81% of the atoms' spin on two I, it has 5 I at 3.13 to 3.74 Å and 2 Bi at 3.23 Å, and one I atom has moved 1.3 Å away from it. Stiff modes rule the phonons' mean energy, so the Huang–Rhys factor is a lower bound. The hole is taken from its band's edge, though by this method it first traps itself in this crystal, by 0.34 eV, which would lower the zero-phonon line by as much. In our tests in GaN, this method's emission peaks were 0.15 to 0.9 eV too low.", "At a charge of +1 at least one starting structure didn't settle, or rearranged the whole cell, and is left out."], "on_the_method": {"known_error": "This sort of defect wasn't checked systematically, but donors' levels deeper than 0.1 eV were 0.4 eV from measured ones on average, and anion vacancies' 0.6 eV; formation energies were 0.5 eV off for Schottky and Frenkel pairs, nearly all in halides, and a like calculation of neutral oxygen vacancies was 0.8 eV off."}}, "run_times": {"this_property": ["Our DFT code, r²SCAN single point, 2 runs (8 atoms): 8 s (36 k-points) and 12 s (150 k-points) on 4 vCPUs (AMD EPYC).", "Our DFT code, r²SCAN single point with band energies, 3 runs (8 atoms, 36 k-points): from 8 s (bands at 3 k-points) to 15 s (bands at 38 k-points) on 4 vCPUs (AMD EPYC), summing to 34 s.", "Our DFT code, HSE06 single point (8 atoms, 36 k-points): 43 s on 16 vCPUs (AMD EPYC).", "Our DFT code, r²SCAN single point with band energies (8 atoms, 4×4×4 k-mesh, bands at 4 k-points): 11 s on 4 vCPUs (AMD EPYC).", "Our DFT code, r²SCAN DFPT Γ-point phonons, permittivity and Born charges with their ground state (8 atoms, 4×4×4 k-mesh, further k-points of its own for the field's response): 37 s on 16 vCPUs (AMD EPYC).", "pydefect, finite-size charge corrections, 12 runs: 2 to 3 s each on 4 vCPUs, summing to 33 s.", "Its runs, timed or not, include those on the perfect crystal, and any on an element, but not those behind its hull of competing phases."]}}